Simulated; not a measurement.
{"formula": "Cs2AcPuS4", "space_group": "P2/m", "property": "band gap", "method": {"name": "HSE06, without phonons or spin–orbit coupling", "program": "dft", "known_error": "We have no test on such magnets, and in our tests on four magnetic dioxides of actinides HSE06 missed the measured gap by 0.3 eV on average."}, "notes": ["The least direct gap is taken within one spin.", "Spin–orbit coupling, which is left out, splits a partly filled f shell, and may change this gap markedly.", "Coordinates of k are in the reciprocal axes of the conventional cell.", "The remaining notes are on the crystal's structure and ground state.", "A partly filled 5f shell has several states in r²SCAN, and a calculation can end in one that is up to 0.1 eV per atom above the lowest, with another gap and another ranking of the magnetic orders.", "r²SCAN puts the filled 5f levels of plutonium too high and the empty ones too low, so the real gap may be much wider than r²SCAN's.", "r²SCAN+rVV10 can choose the wrong magnetic order, or give one to a crystal that really has none."], "caution": "The crystal's structure or ground state is in some doubt; see the notes after the results.", "values": {"band_gap_eV": 2.3, "gap_type": "indirect, but nearly direct", "valence_top_at": "Γ", "conduction_bottom_at": "zone-boundary point k = (0.5, 0.5, −0.5)", "least_direct_gap_eV": 2.32, "least_direct_gap_at": "Γ", "band_gap_with_spin_orbit_eV": null}, "structure": {"cell": {"a": 7.462, "b": 4.332, "c": 8.408, "beta": 107.23}, "sites": [["Cs", "1a", 0, 0, 0], ["Cs", "1e", 0.5, 0.5, 0], ["Ac", "1f", 0, 0.5, 0.5], ["Pu", "1g", 0.5, 0, 0.5], ["S", "2m", 0.2441, 0, 0.6926], ["S", "2n", 0.2852, 0.5, 0.3143]], "relaxed_in": "r²SCAN+rVV10", "starting_structure": "a calculated one from the Alexandria database"}, "ground_state": {"method": "r²SCAN+rVV10", "program": "dft", "energy_above_hull_meV_per_atom": 14, "band_gap_eV": 0.74, "band_gap_with_spin_orbit_eV": 0.59, "magnetic_order": "ferromagnetic", "kind_of_order_is_decided_in_this_method": false}, "notes_on_the_results": {"notes": ["Both edges belong to the majority spin.", "HSE06 with spin–orbit coupling isn't set up here for magnets. The change that the coupling makes in r²SCAN+rVV10 would leave a gap of 2.15 eV, but what it does to this partly filled shell there needn't hold in HSE06.", "The remaining notes are on the crystal's structure and ground state.", "The ground state's moments on plutonium are the spins alone, without the orbital moments that spin–orbit coupling brings. The real moments on plutonium, and their order, may be quite different, or they may vanish.", "The magnetic order is undecided, since the lowest states are too close to rank with confidence."]}, "run_times": {"this_property": ["HSE06 single point with band energies, 2 runs (8 atoms, 45 k-points, bands at 10 k-points, spin-polarised): 12 to 25 min each on 16 vCPUs (Intel Xeon).", "PBEsol+U single point, 2 runs (8 atoms, 12 k-points, spin-polarised): 9 to 16 s each on 4 vCPUs (Intel Xeon).", "PBEsol+U search for the lowest filling of the orbitals (8 atoms, 12 k-points, spin-polarised, light settings): 73 s on 4 vCPUs (Intel Xeon).", "Together these used 10 vCPU-hours."]}}